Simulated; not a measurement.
{"formula": "Zr3C2S", "space_group": "P6_3/mmc", "property": "optical response and colour of a metal", "method": {"name": "r²SCAN", "program": "dft", "known_error": "In our tests on 21 metals, its reflectance near 633 nm missed the measured one by 4 percentage points in the median, but by 19 to 28 in copper, TiN and AuAl₂, and in an earlier test by 38 in VN."}, "notes": ["The spectrum is that of independent particles, without local fields or spin–orbit coupling. The free electrons' damping isn't calculated, but taken as 0.1 eV. The transitions between bands are smeared by 0.1 eV, and their lifetimes, which would smooth peaks and dips, are left out.", "A reflectance is a flat surface's at normal incidence, and the colour is that of its mirror reflection in daylight. They and ε are means over polarisations. The film is free-standing and has that mean ε, and the sunlight is AM1.5G. The sphere is far smaller than the wavelength, and a value for a range is a mean over photon energy. The dip is the lowest clear local minimum from 390 to 750 nm, and its place is only rough.", "The lowest plasmon is taken as the first energy at which ε₁ rises through zero with an ε₂ under 2, or under 5 if that zero is sharp. The strongest peak of energy loss can lie far higher. Over 8 eV ε₁ often grazes zero, so the plasmon can be many eV wide, and another zero could have counted. Its energy hasn't been tested against measurement."], "structure": {"cell": {"a": 3.41, "c": 17.556}, "sites": [["Zr", "2a", 0, 0, 0], ["Zr", "4f", "1/3", "2/3", 0.1444], ["C", "4f", "1/3", "2/3", 0.5795], ["S", "2b", 0, 0, 0.25]], "relaxed_in": "r²SCAN", "starting_structure": "a calculated one from the Open Quantum Materials Database"}, "values": {"unscreened_plasma_energy_of_free_electrons_eV": 3.15, "least_unscreened_plasma_energy_over_polarisations_eV": 2.44, "polarisation_of_plasmon_and_onset": "across c", "lowest_plasmon_eV": 20.5, "interband_onset_eV": null, "reflectance_percent": {"450 nm": 34, "550 nm": 43, "633 nm": 50, "650 nm": 50}, "permittivity_at_633_nm": {"ε1": -0.27, "ε2": 15}, "dip_in_reflectance": {"wavelength_nm": 410, "reflectance_percent": 30}, "interband_ε2": {"0.5 eV": 48, "0.75 eV": 42, "1 eV": 28, "1.25 eV": 24, "1.5 eV": 19, "2 eV": 14, "3 eV": 5.9, "5 eV": 9.1}, "plasmonic_quality_−ε1/ε2_at_633_nm": 0.02, "colour_CIELAB": {"L*": 72, "a*": 3, "b*": 12, "C*": 12}, "sunlight_absorbed_by_an_opaque_piece_percent": 49, "daylight_through_a_10_nm_film_percent": 36, "width_of_hyperbolic_range_eV": 0.0, "absorption_of_a_small_sphere_in_water_um2_per_um3": {"400 to 700 nm": 19, "700 to 1350 nm": 6.7}, "mean_interband_ε2_from_800_to_2500_nm": 31}, "ground_state": {"method": "r²SCAN", "program": "dft", "energy_above_hull_meV_per_atom": 0, "magnetic_order": "none"}, "notes_on_the_results": {"notes": ["The free electrons' plasma energy is 3.15 eV (3.4 across c and 2.4 along c). The plasmon is given for light polarised across c, where the crystal conducts best. That polarisation's ε₁ first rises through zero at 2.28 eV, but with an ε₂ of 7.6 that is too damped to count as a plasmon. The lowest zero that is sharp, or has little loss, is the plasmon at 20.50 eV.", "Up to 8 eV, the mean ε₂ of the transitions between bands has a local peak of 13 at 3.8 eV. For light polarised across c, the ε₂ of the transitions between bands is already over 1 at 0.3 eV, the lowest energy that is looked at, so no onset is given. A clear window, in which it stays under 1 just above the plasmon, is looked for only where the plasmon lies under 5 eV.", "At 633 nm, by axis, ε is −2.1 + 11i across c and 3.4 + 21i along c. Depending on the polarisation, it reflects 49% across c and 52% along c, a contrast of 4 points by the unrounded values.", "Between 0.5 and 5 eV, a small sphere of it in water absorbs with its most prominent peak at 2.36 eV, where its cross-section for each volume is 22 μm² per μm³ and ε is 0.71 + 7.0i for the polarisation that absorbs most. By 5 eV that cross-section has risen further, to 40. The sphere's plasmon needs ε₁ near −3.5 and a small ε₂.", "From 0.34 eV to 2.27 eV, ε₁ is negative for one polarisation and positive for another, and that is the widest of several such stretches. But to count as hyperbolic it has to be larger in size than ε₂ in both, and no such range is 0.05 eV wide. Within that stretch it comes nearest at 0.96 eV, where ε is −14 + 30i across c and 15 + 30i along c."]}, "run_times": {"this_property": ["r²SCAN single point with independent-particle optics (12 atoms, 507 k-points, 85 empty bands, k·p interpolation between the k-points): 33 min on 4 vCPUs (AMD EPYC)."]}}